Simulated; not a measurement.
{"formula": "GaAlAs2", "space_group": "P-4m2", "property": "point defect", "of": {"defect": "Mg on Ga's site"}, "method": {"name": "r²SCAN supercell at one k-point, searched from several starting structures in PBEsol, corrected for its size, and set against HSE06's band edges, with the energies of the states that are stable or nearly so from a larger supercell of 96 atoms", "program": "VASP 6.6.1, with our DFT code for the band edges and the permittivity, and pydefect 0.10.1 for the correction", "known_error": "Twenty-four acceptors' levels were 0.26 eV from measured ones on average, and mostly too deep; formation energies were 0.5 eV off for Schottky and Frenkel pairs, nearly all in halides, and a like calculation of neutral oxygen vacancies was 0.8 eV off; those tests had no larger supercell, with which 21 acceptors' error fell from 0.22 to 0.16 eV."}, "notes": ["Charges from +1 to −1 were calculated, in a supercell of 48 atoms whose images lie 10.6 Å apart. There, at one mean-value k-point, away from Γ, VASP relaxed seven defect structures with PBEsol, and then, with r²SCAN, the best at each charge that the defect held. A relaxation stops, often at its first step in the second functional, once it is predicted to gain under 4 meV more in the first or 8 meV in the second, and that gain is counted. One that runs out of steps may have up to 50 meV left. The size correction (after Kumagai and Oba) uses a static permittivity of 11.7 to 11.8 by axis.", "Only the nearest neighbours are listed, so longer bonds may be left out.", "The remaining notes are on the crystal's structure and ground state.", "The gap in r²SCAN is typically 20 to 30% too narrow, by our tests."], "caution": "Some of these results are doubtful; see the notes after them.", "structure": {"cell": {"a": 4.013, "c": 5.668}, "sites": [["Ga", "1a", 0, 0, 0], ["Al", "1c", 0.5, 0.5, 0.5], ["As", "2g", 0, 0.5, 0.2507]], "relaxed_in": "r²SCAN", "starting_structure": "an ordered model of a disordered alloy, made by putting other elements into a structure from the Materials Project or the Crystallography Open Database and relaxing it with the learned potential PET-OMat"}, "values": {"host_band_gap_eV": 1.84, "stable_charges": [0, -1], "transition_levels": [{"charges": "0/-1", "above_valence_band_eV": 0.04, "below_conduction_band_eV": 1.8, "kind": "shallow acceptor"}], "formation_energy_with_fermi_level_at_valence_band_top_eV": {"0": 1.16, "-1": 1.2}, "formation_energy_with_fermi_level_in_mid_gap_eV": 0.28, "growth_for_these_energies": {"favours_the_defect": "most", "chemical_potentials_from_elements_at_0_K_eV": {"Mg": -1.28, "Ga": -0.85}, "in_equilibrium_with": ["solid AlAs from the Materials Project", "solid Mg₃As₂ from the Materials Project", "solid MgAs₄ from the Materials Project"]}}, "ground_state": {"method": "r²SCAN", "program": "our DFT code", "energy_above_hull_meV_per_atom": 4, "magnetic_order": "none"}, "notes_on_the_results": {"notes": ["Aligned by the mean electrostatic potential, HSE06's valence-band top lies 0.20 eV below r²SCAN's, and its conduction-band bottom 0.19 eV above r²SCAN's, whose gap is 1.45 eV with the supercell's settings. Unless it is said below, a deep level stays put while those edges move, so its depth changes by that edge's shift.", "With r²SCAN, VASP also relaxed the states that are stable or nearly so in a larger supercell, of 96 atoms whose images lie 13.9 Å apart, and corrected them likewise. That changed their energies by −0.01 eV at −1. The results include those changes, while the structures and any other state's energy are the first cell's. Counting from the valence-band top, the first cell alone gave (0/−1) shallow, about 0.038 eV from the valence-band top by a hydrogen-like model.", "The level (0/−1) is shallow: no deeper state of its hole was found by a search that began in PBEsol, and a hydrogen-like model with a calculated band mass of 0.39 free-electron masses binds it by roughly 0.038 eV.", "At a charge of −1, it has 4 As at 2.54 Å, where Ga had 4 As at 2.46 Å.", "These energies put the crystal 4 meV per atom above its competing phases of other formulas, which is within the functional's error, so it is taken as level with them, which narrows the chemical potentials' range or fixes them.", "With the Fermi level less than 0.64 eV below the conduction-band bottom its energy is below zero, so it would form until it had pushed the Fermi level back.", "Another form of this crystal is 1 meV per atom lower, so this one may be unstable to a distortion that this supercell can't hold."]}, "run_times": {"this_property": ["Our DFT code, r²SCAN single point (4 atoms, 96 k-points): 5 s on 4 vCPUs (AMD EPYC).", "Our DFT code, HSE06 single point with band energies (4 atoms, 245 k-points, bands at 2 k-points): 21 s on 16 vCPUs (AMD EPYC).", "Our DFT code, r²SCAN single point with band energies (4 atoms, 245 k-points, bands at 4 k-points): 5 s on 4 vCPUs (AMD EPYC).", "Our DFT code, r²SCAN DFPT Γ-point phonons, permittivity and Born charges with their ground state (4 atoms, 150 k-points, 968-point k-mesh for the density and further k-points of its own for the field's response): 52 s on 4 vCPUs (AMD EPYC).", "pydefect, finite-size charge corrections, 7 runs: 2 s each on 4 vCPUs (AMD EPYC), summing to 14 s.", "Its runs, timed or not, include those on the perfect crystal, and any on an element, but not those behind its hull of competing phases."]}}